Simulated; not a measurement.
{"property": "capture of carriers at a defect's level", "host": "wurtzite GaN", "formula": "GaN", "space_group": "P6_3mc", "defect": "In on a site of Ga next to Li on a site of Ga", "symbol": "In_Ga–Li_Ga", "level": "(0/-1)", "series": ["Capture at the levels of In_Ga–Li_Ga in wurtzite GaN", "Capture at the (0/-1) level of In_Ga in wurtzite GaN, alone and with a neighbouring defect", "Capture at the (0/-1) level of Li_Ga in wurtzite GaN, alone and with a neighbouring defect"], "method": "Every value is calculated by DFT, and not measured, in our plane-wave PAW DFT code. Each is under its method's name: the screened hybrid HSE06; DD-r²SCAN, which is r²SCAN with a share of 1/ε∞ = 0.184 of unscreened exact exchange; the middle-range hybrid HISS; or plain r²SCAN, whose gap is too narrow. The cell has 156 sites, on r²SCAN's lattice, with one mean-value k-point and smooth cutoffs centred on 480 eV (HSE06 and HISS) and 510 eV (DD-r²SCAN and r²SCAN). Each charge's start came from a search of many sites, shapes and spins in r²SCAN and HSE06, on an earlier build. HSE06 relaxed those starts. To find two states that a downhill path joins, one charge's structure is then given the other charge and relaxed. Each method relaxed both states at those spins, and followed each along the line through the minima, with closed shells kept unpolarised. Lower electronic states were searched for at both minima's structures, and not at the other points. The points take a looser SCF tolerance than the default, which moved a test's energy by under 0.2 meV. Where the carrier leaves its orbital on the defect, the difference of the two curves is extended as a straight line. Levels have Kumagai and Oba's correction (Phys. Rev. B 89, 195205), and count from that method's own band edges. The ions beyond the cell are added, as a second vibration that a point charge displaces, to the relaxation energies, Huang–Rhys factors, light, barriers and cross-sections. Cross-sections follow Alkauskas, Yan and Van de Walle (Phys. Rev. B 90, 075202), on each method's anharmonic curves. All take HSE06's electron–phonon coupling with the bands within 26 meV of the edge, uncorrected for the cell's charge, and a point charge's Sommerfeld factor at HSE06's harmonic mean mass. That analysis is by our own code. There is no spin–orbit coupling, dispersion term, vibrational entropy or narrowing of the gap by vibrations.", "lab_check": {"result": "This kind missed most of the marks that were set before it was compared with measurements. Only its levels passed. The figures are HSE06's, mostly for Si, Ge and GaN, and no gate oxide or silicon nitride was checked.", "levels": "Passed in HSE06 and DD-r²SCAN, and missed in the other two. 55 of 57 were found, and missed by 0.13 eV on average (10% of the gap), and by up to 0.67. DD-r²SCAN's missed by 0.13, HISS's by 0.18 and r²SCAN's by 0.28. Differences within a host missed by 0.14 eV, which is 90% of their mean size, though those over 0.2 eV had the right sign in 93% of pairs. The only three in oxides (Ga₂O₃ and ZnO) were all about 0.4 eV too shallow (34 to 71% of their depth). HSE06's gaps of GaN and AlN are 8% too narrow, and the other hybrids' 5 to 16% too wide. Oxides' gaps may be further off.", "relaxation_energies": "Missed. 20 were too large by 0.17 eV on average (53% of the measured mean), as an offset and not a factor, and the other hybrids' were larger still. In GaN about 0.07 eV of that comes from how the measured ones are defined. Changes within a host were good to 28%, and those over 0.1 eV had the right sign in 96% of pairs. Ten phonon energies were 37% too low, largely as they leave out the ions beyond the cell.", "light": "Missed. All 16 energies were too low, by 0.45 eV on average (17%; DD-r²SCAN's missed by 12% and HISS's by 11%) and by up to 1.3 in ZnO, though changes over 0.2 eV within a host all had the right sign. Ten widths in GaN were within 11% on average, but their order was unreliable.", "cross_sections": "Missed badly. 30 of 44 got a value. The 16 that release under three times their relaxation energy were off by a median factor of 10, and by up to 10⁵. The other 14 were off by a median factor of about 6,000, and by up to 10¹⁰ or more, nearly all too low, as were all 7 at attractive centres.", "barriers": "Missed. The cross-sections' own had a value for only 11, which missed by 0.02 eV on average, or as much as their size. Of the 16 classical barriers on the curves, 8 were under 0.1 eV, and the rest were 0.12 to 2.3 eV. So a high barrier or a small cross-section here doesn't show that the real capture is slow."}, "known_error": "A random sample, of 69 levels of 25 defects, was repeated in HSE06 in a cell about twice as large, at one k-point. In gaps over 2 eV the levels moved by 0.3% of the gap on average, the relaxation energies by 1.5% of their mean and the barriers by 5% of theirs. In narrower gaps those were 1.3%, 7% and 27%, the last mostly in a few cases. Cross-sections typically moved under twofold, but at worst by over 10⁵ (in Ge). By the later, fuller set of those repeats, about one in nine distances between the minima, and one in seven Huang–Rhys factors, moved by 10% or more. Searching 26 crossings in all coordinates changed their barriers by about 20% of their mean, and lowered 5 by over 0.1 eV. In a small cell, VASP's HSE06 repeated 172 sums of the two relaxation energies to 0.3% of their mean in the wider gaps, and to 0.5% in the narrower. In one more it ended in another electronic state, and was 55% higher. A barrier that rests on an extended curve is rough. Searching 61 defects again, with three times the random moves, found a lower state at 7 of their 183 stable charges (4%).", "definitions": "Q is the mass-weighted distance along the straight line from the higher charge's minimum (x = 0) to the lower's (x = 1). A charge's relaxation energy is its energy at the other's structure above its own minimum. Its phonon energy is from the cell's curvature along Q about that minimum, and its Huang–Rhys factor counts the phonons in its relaxation. A barrier on the curves is the least classical energy at which the two states meet, with the carrier at its band's edge. Tunnelling or a crossing off the line can make a real activation energy far lower, and a repulsive centre's field adds to it. Marcus's is (released − λ)²/4λ, for the mean relaxation energy λ, where the two are within twofold. A capture is inverted if it releases more than the final charge's relaxation energy. Light's energies are vertical ones, between the level and that band's edge. They're given where they lie in the gap and both charges keep the carrier on the defect, and don't show that it glows. A width is at half height, for a Gaussian. It takes one vibration along the line for all those in the cell, and so is narrower than they would give wherever soft and stiff ones both take part. A cross-section is for direct capture by many phonons alone, into one final structure, and is the coefficient over √(3kT/m), with the density-of-states mass. It leaves out capture through excited or hydrogen-like states, other vibrations, Auger capture and light, so a real one can be far larger. The carrier is taken to be in its band, though many oxides trap holes by themselves. A host's atom between the sites, with an empty site beside it, has sometimes just swung aside by about 1 Å, with its bonds whole. A small v is a vacancy.", "notes_with_values_in_HSE06_unless_they_name_another_method": ["Some of these results are doubtful; see the notes after them."], "band_gap_eV": {"HSE06": 3.21, "DD-r²SCAN": 3.69, "HISS": 4.06, "r²SCAN": 2.36}, "level_above_valence_band_eV": {"HSE06": 0.6, "DD-r²SCAN": 0.88, "HISS": 1.0, "r²SCAN": 0.27}, "distance_between_the_minima_u½Å": {"HSE06": 1.74, "DD-r²SCAN": 1.81, "HISS": 1.94, "r²SCAN": 0.87}, "longest_move_of_an_atom_Å": {"HSE06": 0.17, "DD-r²SCAN": 0.18, "HISS": 0.21, "r²SCAN": 0.1}, "part_of_each_relaxation_energy_from_ions_beyond_the_cell_eV": 0.14, "states": [{"charge": 0, "net_spin_μB": 2, "structure_in_HSE06": "One Li lies on a 4-fold site of Ga, with 4 N at 1.90 to 2.27 Å. One In lies on a 4-fold site of Ga, with 4 N at 2.09 to 2.12 Å. Those two atoms are 3.06 Å apart.", "relaxation_is_a_rough_one_from_an_extended_curve_in": "HSE06, DD-r²SCAN and r²SCAN", "relaxation_energy_eV": {"HSE06": 0.47, "DD-r²SCAN": 0.56, "HISS": 0.75, "r²SCAN": 0.21}, "phonon_energy_meV": {"HSE06": 33, "DD-r²SCAN": 35, "HISS": 37, "r²SCAN": 24}, "Huang_Rhys_factor": {"HSE06": 11.0, "DD-r²SCAN": 14.0, "HISS": 18.0, "r²SCAN": 4.3}}, {"charge": -1, "net_spin_μB": 1, "structure_in_HSE06": "One Li lies on a 4-fold site of Ga, with 4 N at 1.95 to 2.37 Å. One In lies on a 4-fold site of Ga, with 4 N at 2.08 to 2.13 Å. Those two atoms are 2.99 Å apart.", "relaxation_energy_eV": {"HSE06": 0.67, "DD-r²SCAN": 0.75, "HISS": 0.89, "r²SCAN": 0.27}, "phonon_energy_meV": {"HSE06": 42, "DD-r²SCAN": 43, "HISS": 44, "r²SCAN": 40}, "Huang_Rhys_factor": {"HSE06": 14.0, "DD-r²SCAN": 16.0, "HISS": 19.0, "r²SCAN": 4.6}}], "electron_capture": {"reaction": "In_Ga–Li_Ga(0) + e⁻ → In_Ga–Li_Ga(-1)", "centre": "neutral", "energy_released_eV": {"HSE06": 2.61, "DD-r²SCAN": 2.81, "HISS": 3.06, "r²SCAN": 2.09}, "barrier_rests_on_an_extended_curve_in": "HSE06, DD-r²SCAN, HISS and r²SCAN", "barrier_on_the_curves_eV": {"HSE06": "1.3 to 2.1, by where the extension begins", "r²SCAN": "over 2.5"}, "Marcus's_barrier_eV": {"HSE06": 1.81, "DD-r²SCAN": 1.76, "HISS": 1.53, "r²SCAN": "over 2.5"}, "emitted_light_eV": {"HSE06": 1.94, "DD-r²SCAN": 2.06, "HISS": 2.17, "r²SCAN": 1.82}, "its_width_at_0_K_eV": {"DD-r²SCAN": 0.43, "HISS": 0.48, "r²SCAN": 0.31}, "absorbed_light_that_frees_the_carrier_eV": {"HISS": 3.81}, "doubts_on_the_cross_section": "The coupling along the line is very weak, as it is where symmetry forbids it, so other vibrations, or a band just past the edge, may carry the capture. The coupling was taken at a minimum beyond the stretch over which the curves follow one orbital, so it may be another orbital's.", "direct_multiphonon_cross_section_at_300_K_cm²": {"DD-r²SCAN": "under 1e-24", "HISS": "under 1e-24", "r²SCAN": "under 1e-24"}, "in_HSE06": {"coupling_eV_per_u½Å": 0.0026, "coupling_taken_at": "In_Ga–Li_Ga(0)", "Sommerfeld_factor_at_300_K": 1.0}}, "hole_capture": {"reaction": "In_Ga–Li_Ga(-1) + h⁺ → In_Ga–Li_Ga(0)", "centre": "attractive", "energy_released_eV": {"HSE06": 0.6, "DD-r²SCAN": 0.88, "HISS": 1.0, "r²SCAN": 0.27}, "barrier_rests_on_an_extended_curve_in": "HSE06, DD-r²SCAN, HISS and r²SCAN", "barrier_on_the_curves_eV": {"HSE06": 0.01, "DD-r²SCAN": 0.06, "HISS": 0.03, "r²SCAN": 0.01}, "Marcus's_barrier_eV": {"HSE06": 0.0, "DD-r²SCAN": 0.02, "HISS": 0.01, "r²SCAN": 0.0}, "emitted_light_eV": {"HISS": 0.24}, "absorbed_light_that_frees_the_carrier_eV": {"HSE06": 1.28, "DD-r²SCAN": 1.63, "HISS": 1.89, "r²SCAN": 0.54}, "doubts_on_the_cross_section": "The coupling was taken at a minimum beyond the stretch over which the curves follow one orbital, so it may be another orbital's. A value over 3.2e-14 cm² passes what s-wave scattering allows at 300 K, so it only shows that the capture is very fast.", "direct_multiphonon_cross_section_at_300_K_cm²": {"HSE06": 6.6e-13, "DD-r²SCAN": 2.3e-13, "HISS": 4.8e-13, "r²SCAN": 2.6e-13}, "its_range_among_the_hybrids_in_decades": 0.5, "in_HSE06": {"coupling_eV_per_u½Å": 0.076, "coupling_taken_at": "In_Ga–Li_Ga(0)", "Sommerfeld_factor_at_300_K": 12.0, "coefficient_at_300_K_cm³_per_s": 6.6e-06, "cross_section_cm²": {"150 K": 1.3e-12, "450 K": 4.4e-13}, "its_activation_energy_near_300_K_eV": -0.03}}, "agreement_between_methods": {"the_level_lies": {"in the gap's lower half": "HSE06, DD-r²SCAN, HISS and r²SCAN"}, "the_lower_barrier_on_the_curves_is": {"the hole's": "DD-r²SCAN, HISS and r²SCAN"}, "the_electron's_capture_is": {"inverted": "HSE06, DD-r²SCAN, HISS and r²SCAN"}, "the_hole's_capture_is": {"inverted": "HSE06, DD-r²SCAN, HISS and r²SCAN"}, "range_of_λ_among_the_hybrids_as_percent_of_its_mean": 36}, "atoms_in_HSE06": {"orbital_that_takes_the_carrier": "By Löwdin's projections at x = 0.5 and one k-point, which can make like atoms differ, it has 53% on N7 (mostly p), 6% on N8 (mostly p), 5% on N1 (mostly p) and 5% on N9 (mostly p), and 6% on the half of the atoms that is furthest from the defect.", "bonds_and_near_distances_that_change_most_Å_from_0_to_-1": ["N7–Li1 2.267 → 1.964", "N6–Li1 2.243 → 2.374", "Ga2–N7 1.944 → 1.883", "N7–Ga3 1.944 → 1.883", "Ga1–N7 1.958 → 1.902", "N2–Li1 1.912 → 1.964"], "columns": "atom | place at x = 0, in Å from the defect's middle | move to x = 1, in Å | moments at x = 0 and 1, in μB | Bader charges likewise", "nearest_atoms": ["Li1 | 0.75 -0.50 1.23 | 0.11 0.08 -0.11 | 0.04 0.02 | 0.87 0.87", "In1 | -0.75 0.50 -1.23 | 0.01 -0.01 0.01 | 0.01 0.00 | 1.58 1.57", "N1 | -0.79 0.55 0.85 | -0.02 -0.01 0.00 | 0.08 0.04 | -1.69 -1.69", "N2 | 0.84 -2.32 0.64 | -0.02 -0.01 0.00 | 0.04 0.01 | -1.74 -1.74", "N3 | 0.95 -0.48 -1.99 | 0.01 0.00 0.00 | 0.01 0.00 | -1.66 -1.67", "N4 | -2.48 -0.47 -1.98 | 0.00 0.00 0.00 | 0.01 0.00 | -1.67 -1.67", "N5 | -0.77 2.49 -1.98 | 0.00 0.00 0.00 | 0.00 0.00 | -1.67 -1.67", "N6 | 0.82 -0.40 3.47 | 0.00 0.00 0.02 | 0.67 0.69 | -1.32 -1.29", "N7 | 2.61 0.62 0.57 | -0.12 -0.07 0.06 | 0.68 0.01 | -1.31 -1.74", "Ga1 | 2.46 0.51 -1.38 | 0.00 0.00 0.11 | 0.02 0.00 | 1.69 1.68", "Ga2 | 4.05 -0.45 1.31 | -0.06 0.06 -0.04 | 0.02 0.00 | 1.69 1.68", "Ga3 | 2.40 2.41 1.31 | 0.02 -0.09 -0.04 | 0.02 0.00 | 1.69 1.69", "N8 | 5.61 0.51 0.65 | 0.02 0.00 0.01 | 0.05 0.00 | -1.67 -1.69", "N9 | 4.01 3.28 0.65 | 0.01 0.02 0.01 | 0.04 0.00 | -1.67 -1.69"]}, "curves_in_HSE06": {"columns": "x | Q in u½Å | the cell's energy in eV above its own minimum, of In_Ga–Li_Ga(0) | of In_Ga–Li_Ga(-1). Brackets mark a point that the curve leaves out, as one charge's electrons are changing their state there or before it, and a dash one that wasn't obtained.", "points": ["-2.50 | -4.34 | 2.584 | –", "-1.82 | -3.16 | 1.393 | –", "-1.19 | -2.07 | 0.600 | –", "-0.60 | -1.05 | 0.153 | (0.739)", "0.00 | 0.00 | 0.000 | (0.528)", "0.25 | 0.43 | 0.025 | 0.323", "0.50 | 0.87 | 0.093 | 0.150", "0.75 | 1.30 | 0.189 | 0.039", "1.00 | 1.74 | (0.291) | 0.000", "1.48 | 2.57 | (0.533) | 0.160", "1.91 | 3.32 | – | 0.631", "2.32 | 4.03 | – | 1.439", "2.70 | 4.70 | – | 2.650"]}, "host_crystal": {"primitive_cell_Å": ["3.1839 0.0000 0.0000", "-1.5920 2.7574 0.0000", "0.0000 0.0000 5.1846"], "supercell_matrix": [[3, -1, 1], [-2, -3, 2], [1, -2, -2]], "nearest_image_Å": 12.6, "means_over_directions_in_r²SCAN": {"optical_permittivity": 5.43, "static_permittivity": 9.95, "mean_longitudinal_optical_phonon_meV": 91}, "masses_of_one_band_and_valley_in_HSE06": {"electron": {"density_of_states": 0.2, "harmonic_mean": 0.2}, "hole": {"density_of_states": 1.4, "harmonic_mean": 0.51}}}, "notes_on_the_results": {"notes_with_values_in_HSE06_unless_they_name_another_method": ["In HSE06 the range of the electron's barrier includes an extension from a point at which two orbitals seem to mix, which tends to be too high.", "In HSE06 the carrier changes its orbital on the defect between the minima. The curves keep to one orbital, so barriers beyond that change are less sure."]}, "run_times": ["HSE06 relaxation and search for lower electronic states in our DFT code, 3 runs (156 atoms): 25 to 34 s each on one H100.", "HSE06 in our DFT code: both charges' relaxations, the points of both curves, and the searches for lower electronic states (156 atoms): 236 s on one H100.", "HSE06 relaxation of the perfect supercell, and band edges in the primitive cell, in our DFT code (156 atoms): 19 s on one H200.", "HSE06 electron–phonon couplings with the band edges in our DFT code (156 atoms): 171 s on one H100.", "DD-r²SCAN in our DFT code: both charges' relaxations, the points of both curves, and the searches for lower electronic states (156 atoms): 339 s on one H100.", "DD-r²SCAN relaxation of the perfect supercell, and band edges in the primitive cell, in our DFT code (156 atoms): 17 s on one H200.", "HISS in our DFT code: both charges' relaxations, the points of both curves, and the searches for lower electronic states (156 atoms): 255 s on one H100.", "HISS relaxation of the perfect supercell, and band edges in the primitive cell, in our DFT code (156 atoms): 28 s on one H200.", "r²SCAN in our DFT code: both charges' relaxations, the points of both curves, and the searches for lower electronic states (156 atoms): 1,277 s on 32 vCPUs (AMD EPYC 9755).", "r²SCAN relaxation of the perfect supercell, and band edges in the primitive cell, in our DFT code (156 atoms): 12 s on one H200."]}